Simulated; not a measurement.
{"formula": "RbK2AgF6", "space_group": "P2_1/c", "property": "orbital make-up of the electronic states", "method": {"name": "r²SCAN, with Löwdin's projections of the states", "program": "our DFT code", "known_error": "In our tests on 61 crystals, our DFT code and VASP agreed within 0.05 eV on a centre and 1 point on a share nine times in ten, but another choice of orbitals often changes a share by 10 to 60% of itself, and typically moves a centre by 0.1 eV, or by 0.3 for an early metal's d and 0.7 for a metal's p."}, "notes": ["Our DFT code projects the states on free atoms' orbitals, made orthogonal by Löwdin's method, and our own script averages over energy, so counts and shares are approximate.", "A shell's centre is the mean energy of the middle 80% of its filled states, over all its element's atoms, and its marks are the means around their 10% and 90% points. Its count includes its share of the bonds, so a formally empty shell has one too.", "What a shell has below the lowest energy that is counted, as in the 2s bands of N, O and F, is left out, so its count can be short.", "Energies are from the valence-band top, and states are counted down to −12 eV, or −17 for Rb 4p and K 3p. A shell may have gaps between its marks, so its centre is a mean and needn't be a level. Weight in a distant band can pull a mark far out, and the centre too.", "The shares of the highest filled and the lowest empty state are means over any states that are degenerate with them. Those within 0.3 eV can differ, since a flatter band nearby can outweigh that state.", "The rest of the states lies in shells that aren't named, such as most elements' outer s, or in no orbital, as between the atoms. Most metals' empty p shells aren't projected on, so their neighbours' counts and shares take in part of that weight.", "These states are calculated without spin–orbit coupling, which would split Rb 4p.", "The remaining notes are on the crystal's structure and ground state.", "r²SCAN can choose the wrong magnetic order, or give one to a crystal that really has none."], "caution": "The crystal's structure or ground state is in some doubt; see the notes after the results.", "values": {"filled_shells": {"Rb 4p": {"electrons_per_atom": 6.0, "centre_eV": -8.09, "lower_mark_eV": -8.1, "upper_mark_eV": -7.7}, "K 3p": {"electrons_per_atom": 6.0, "centre_eV": -10.74, "lower_mark_eV": -10.8, "upper_mark_eV": -10.7}, "Ag 4d": {"electrons_per_atom": 8.9, "centre_eV": -3.51, "lower_mark_eV": -5.2, "upper_mark_eV": -0.7}, "F 2p": {"electrons_per_atom": 5.7, "centre_eV": -2.15, "lower_mark_eV": -4.0, "upper_mark_eV": -1.2}}, "shares_within_0.3_eV_of_the_valence_band_top_percent": {"F 2p": 61, "Ag 4d": 37, "the rest": 3}, "shares_within_0.3_eV_of_the_conduction_band_bottom_percent": {"F 2p": 49, "Ag 4d": 48, "the rest": 3}, "shares_of_the_highest_filled_state_percent": {"F 2p": 61, "Ag 4d": 36, "the rest": 3}, "shares_of_the_lowest_empty_state_percent": {"F 2p": 48, "Ag 4d": 48, "the rest": 4}, "other_spins_edge_below_the_valence_band_top_eV": 1.0, "other_spins_edge_above_the_conduction_band_bottom_eV": 4.28, "top_and_bottom_have_opposite_spins": true}, "structure": {"cell": {"a": 6.222, "b": 6.671, "c": 10.649, "beta": 123.98}, "sites": [["Rb", "2a", 0, 0, 0], ["K", "4e", 0.2192, 0.0547, 0.7374], ["Ag", "2d", 0.5, 0, 0.5], ["F", "4e", 0.1847, 0.1643, 0.4603], ["F", "4e", 0.2561, 0.7489, 0.4111], ["F", "4e", 0.4106, 0.0807, 0.2872]], "relaxed_in": "r²SCAN", "starting_structure": "a calculated one from the Alexandria database"}, "ground_state": {"method": "r²SCAN", "program": "our DFT code", "energy_above_hull_meV_per_atom": 20, "magnetic_order": "ferromagnetic", "kind_of_order_is_decided_in_this_method": false}, "notes_on_the_results": {"notes": ["The highest energy at which Rb 4p holds most of the states is −8.04 eV, and the next band begins 2.35 eV above that. The highest energy at which K 3p holds most of the states is −10.64 eV, and the next band begins 2.45 eV above that.", "The remaining notes are on the crystal's structure and ground state.", "The magnetic order is undecided, since the lowest states are too close to rank with confidence.", "The gap depends on the order: in r²SCAN and on the same k-points, another state, with opposed spins and no net moment, has a gap that is 0.12 eV wider.", "Without a U, the gap in r²SCAN of a compound with moments on an open d shell can be several times too narrow."]}, "run_times": {"this_property": ["Our DFT code, r²SCAN single point with density of states (20 atoms, 48 k-points, 567-point k-mesh for the density of states, spin-polarised): 2.1 min on 16 vCPUs (Intel Xeon)."]}}